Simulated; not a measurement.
{"formula": "LaIrGeN", "space_group": "P4/nmm", "property": "Mössbauer parameters", "of": {"nucleus": "193Ir"}, "method": {"name": "r²SCAN", "program": "dft", "known_error": "These runs use's own PAW data, which differ from the ground state's."}, "notes": ["Spin–orbit coupling is left out, which can move the gradients at and beside Ir. In our tests it moved some heavy elements' by next to nothing, and Bi's in Bi₂Se₃ by over half."], "values": {"sites": {"Ir": {"isomer_shift_mm_per_s": -0.55, "quadrupole_splitting_mm_per_s": 1.83, "Vzz_1e21_V_per_m2": 11.9, "asymmetry": 0, "Vzz_axis": "along c"}}}, "structure": {"origin_choice": 2, "cell": {"a": 4.064, "c": 8.463}, "sites": [["La", "2c", 0.25, 0.25, 0.3431], ["Ir", "2a", 0.75, 0.25, 0], ["Ge", "2c", 0.25, 0.25, 0.8438], ["N", "2c", 0.25, 0.25, 0.6212]], "relaxed_in": "r²SCAN", "starting_structure": "a calculated one from the Alexandria database"}, "ground_state": {"method": "r²SCAN", "program": "dft", "energy_above_hull_meV_per_atom": 0, "magnetic_order": "none"}, "notes_on_the_results": {"notes": ["The parameters are for atoms at rest. Velocities are for the γ ray of 73 keV. The splitting has the sign of eQVzz, for the ground level's tabulated quadrupole moment Q of +751 mb (Stone, IAEA, INDC(NDS)-0833, 2021).", "By Löwdin's projections in the DFT code, Ir's d orbitals hold 8.10 electrons, and dxy + dx²−y² − (dxz + dyz)/2 − dz² is −0.11, with z along the axis of Vzz. These counts move charge from anions to cations, so they compare only between sites with like neighbours, and to about 0.03 electron. A positive imbalance makes Vzz more positive, but uneven p orbitals, which aren't counted, often outweigh it.", "The isomer shift is against Ir metal, from the density at the nucleus by a straight line that is fitted to the measured shifts of 7 sites. So few sites make the known error itself unsure, and five of them are complex ions, which we calculated in salts of our own choice."]}, "run_times": {"this_property": ["r²SCAN single point with electric field gradients (8 atoms, 2,744 k-points): 92 s on 4 vCPUs (Intel Xeon).", "r²SCAN single point with electric field gradients on a coarser k-mesh as a check (8 atoms, 1,280 k-points): 52 s on 4 vCPUs (Intel Xeon).", "r²SCAN single point (8 atoms, 576 k-points): 19 s on 4 vCPUs (AMD EPYC).", "Together these used 11 vCPU-minutes."]}}